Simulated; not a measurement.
{"formula": "ZnSb", "space_group": "Pbca", "property": "point defect", "of": {"defect": "Ge on Sb's site"}, "method": {"name": "r²SCAN supercell at one k-point, searched from several starting structures in PBEsol, corrected for its size, and set against HSE06's band edges", "program": "VASP 6.6.1, with our DFT code for the band edges and the permittivity, and pydefect 0.10.1 for the correction", "known_error": "Twenty-four acceptors' levels were 0.26 eV from measured ones on average, and mostly too deep; formation energies were 0.5 eV off for Schottky and Frenkel pairs, nearly all in halides, and a like calculation of neutral oxygen vacancies was 0.8 eV off."}, "notes": ["Charges from +1 to −1 were calculated, in a supercell of 48 atoms whose images lie 9.9 Å apart. There, at one mean-value k-point, away from Γ, VASP relaxed eight defect structures with PBEsol, and then, with r²SCAN, the best at each charge that the defect held. A relaxation stops, often at its first step in the second functional, once it is predicted to gain under 4 meV more in the first or 8 meV in the second, and that gain is counted. One that runs out of steps may have up to 50 meV left. The size correction (after Kumagai and Oba) uses a static permittivity of 24 to 30 by axis.", "Only the nearest neighbours are listed, so longer bonds may be left out."], "caution": "Some of these results are doubtful; see the notes after them.", "structure": {"cell": {"a": 6.218, "b": 7.732, "c": 8.136}, "sites": [["Zn", "8c", 0.0366, 0.1041, 0.1267], ["Sb", "8c", 0.1416, 0.5832, 0.8913]], "relaxed_in": "r²SCAN", "starting_structure": "a measured one from the Crystallography Open Database"}, "values": {"host_band_gap_eV": 0.62, "stable_charges": [0, -1], "transition_levels": [{"charges": "0/-1", "above_valence_band_eV": 0.0, "below_conduction_band_eV": 0.62, "kind": "shallow acceptor"}], "formation_energy_with_fermi_level_at_valence_band_top_eV": {"0": 0.49, "-1": 0.49}, "formation_energy_with_fermi_level_in_mid_gap_eV": 0.18, "growth_for_these_energies": {"favours_the_defect": "most", "chemical_potentials_from_elements_at_0_K_eV": {"Ge": 0.0, "Sb": -0.15}, "in_equilibrium_with": ["elemental Ge", "elemental Zn", "solid ZnSb₂ (structure by analogy)"]}}, "ground_state": {"method": "r²SCAN", "program": "our DFT code", "energy_above_hull_meV_per_atom": 1, "magnetic_order": "none"}, "notes_on_the_results": {"notes": ["Aligned by the mean electrostatic potential, HSE06's valence-band top lies 0.13 eV below r²SCAN's, and its conduction-band bottom 0.14 eV above r²SCAN's, whose gap is 0.35 eV with the supercell's settings. These values leave out spin–orbit coupling, which narrows the ground state's gap by 0.02 eV. Unless it is said below, a deep level stays put while those edges move, so its depth changes by that edge's shift.", "The level (0/−1) is shallow: no deeper state of its hole was found by a search that began in PBEsol, and a hydrogen-like model with a calculated band mass of 0.21 free-electron masses binds it by under 0.01 eV.", "At a charge of −1, it has 4 Zn at 2.48 to 2.64 Å and 1 Sb at 2.67 Å, where Sb had 4 Zn at 2.66 to 2.85 Å and 1 Sb at 2.81 Å.", "With the Fermi level less than 0.13 eV below the conduction-band bottom its energy is below zero, so it would form until it had pushed the Fermi level back.", "Another form of this crystal is 2 meV per atom lower, so this one may be unstable to a distortion that this supercell can't hold.", "The remaining notes are on the crystal's structure and ground state.", "In r²SCAN, a gap as narrow as this crystal's is often half the real one, or less."]}, "run_times": {"this_property": ["Our DFT code, r²SCAN single point (16 atoms, 24 k-points): 13 s on 4 vCPUs (AMD EPYC).", "Our DFT code, HSE06 single point with band energies (16 atoms, 54 k-points, bands at 8 k-points): 8.9 min on 16 vCPUs (AMD EPYC).", "Our DFT code, r²SCAN single point with band energies (16 atoms, 54 k-points, bands at 4 k-points): 18 s on 4 vCPUs (AMD EPYC).", "Our DFT code, r²SCAN DFPT Γ-point phonons, permittivity and Born charges with their ground state (16 atoms, 96 k-points, 8×8×8 k-mesh for the density and further k-points of its own for the field's response): 6.2 min on 16 vCPUs (AMD EPYC).", "pydefect, finite-size charge corrections, 7 runs: 2 s each on 4 vCPUs (AMD EPYC), summing to 14 s.", "Its runs, timed or not, include those on the perfect crystal, and any on an element, but not those behind its hull of competing phases."]}}